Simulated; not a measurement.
{"material": "amorphous SiO₂/largely crystalline HfO₂ with an oxide layer of 75% V and 25% Sn", "family": "dipole layers between amorphous silica and largely crystalline hafnia", "design": {"dopant": "Sn", "codopant": "V", "share": 75}, "added_cations_1e14_per_cm2": {"Sn": 1.81, "V": 5.44}, "method": "Learned potentials made this structure. NEP89 quenched the two films, and PET-MAD relaxed them, and then, with every mass set to 25 u, melted the middle of the stack at 5000 K, held it at 3200 K for 4.5 ps, cooled it to 1400 K in 9 ps and then to 100 K, and relaxed it. r²SCAN at 500 eV (PAW, Γ point, dipole correction) then relaxed it for up to 12 steps, towards 0.12 eV/Å. Atoms tagged 0 stayed where the potentials put them, and those tagged 2 moved as one body. The undoped stacks' and crystalline oxides' values were calculated beforehand in the DFT code, with the same PAW files. A threshold shift is the vacuum step of a blank, which is the same stack with a layer of HfO₂, less this stack's.", "check_against_measurements": "This method missed its check: for six elements, differences between mean shifts were 0.32 V off, where 0.25 was allowed and predicting no change gives 0.44. That supports a large change's direction, and not its size. The other quantities are unchecked. No measured shift was compared for Sn. No measured shift was compared for V.", "limits": "There is no silicon channel, gate metal or fixed charge, and the layer was put at the interface by hand. The potentials have no explicit long-range electrostatics. PET-MAD's energies favour large dipoles more than r²SCAN's do, so it probably exaggerates differences between layers. The slab's free faces can set its gap. The melt's height is fixed by an assumed volume for each oxide, which the added thickness mostly repeats.", "note": "This is one small glass. Its step scatters from glass to glass by 0.6 to 1.2 V, depending on the layer, so only the mean of many is a prediction. A state's shares are as the DFT code divides it among the atoms, and another division would give other shares.", "zero_of_the_shifts": "The blank only adds HfO₂ to HfO₂, which should shift nothing, yet its vacuum step lies 0.26 ± 0.05 V from that of the stack with no layer, for an unknown cause. So the zero of these shifts is unsure by about that much, and those from the blank were mostly more negative than the measured ones. This layer's mean shift is negative from the blank and positive from the stack with no layer, so the calculation doesn't show which way it moves a threshold.", "threshold_shift_of_all_cells_V": {"mean": -0.144, "standard_error": 0.078, "cells": 119, "mean_from_the_stack_with_no_layer": 0.134}, "r2SCAN": {"vacuum_step_hafnia_less_silica_eV": -1.572, "slab_gap_eV": 1.53, "highest_filled_state_shares": {"O": 0.95, "Si": 0.0, "Hf": 0.05, "V": 0.0, "Sn": 0.0}, "lowest_empty_state_shares": {"O": 0.53, "Si": 0.01, "Hf": 0.02, "V": 0.08, "Sn": 0.36}, "threshold_shift_V": 0.838, "largest_force_left_eV_per_angstrom": 1.69, "dopants": {"Sn": {"effective_coordination_number": 4.11, "oxygen_bond_angstrom": 2.003, "share_of_its_oxygens_on_Si": 0.25, "share_of_its_oxygens_on_Hf": 0.38}, "V": {"effective_coordination_number": 4.13, "oxygen_bond_angstrom": 1.741, "share_of_its_oxygens_on_Si": 0.0, "share_of_its_oxygens_on_Hf": 0.67}}, "Si_O_Si_bridges": 47, "oxygens_on_one_Si": 2, "O_O_bonds": 0}, "structure_from_the_learned_potentials": {"cell_angstrom": [10.5, 10.5, 30.0], "elements": "O O Si O O O O O O O Si O O O Si Si O O Si Si O O Si Si O O Si O Si Si O Si Si Si Si Si O Si Si O Si O Si O O O O O Si O O O O O O Si O O O O O O O Si O O Si O O O O O O Hf Hf Hf O O O Hf O O O O O Hf O O O Hf Hf Hf O O O Hf O O O O O Hf O O O O O O O Hf O O O O Hf O Hf O O Hf Hf O O O Hf O O O O O Hf O Hf Hf Hf Hf O Hf O O O Hf O Hf O O O O O O O O V O V O O Sn O O V V O O Sn V O O O V O", "tags": "101000101101001011110110100000111000111111111010111100001000001000010111221122212111221111121222212112122121221211111212211122222221111211122221111111111111111111111111111", "positions_angstrom": [[8.706, 8.796, 10.143], [10.096, 2.97, 6.191], [1.123, 9.861, 11.427], [10.276, 7.886, 8.315], [8.275, 9.634, 7.671], [0.673, 5.413, 7.433], [8.265, 4.678, 10.515], [6.567, 9.819, 5.526], [1.077, 6.267, 9.882], [0.85, 0.772, 12.103], [7.968, 6.648, 6.54], [6.951, 3.922, 13.568], [10.433, 0.871, 7.736], [6.603, 4.826, 8.532], [6.49, 8.413, 11.269], [10.237, 1.318, 6.181], [4.363, 3.502, 13.137], [8.008, 1.992, 10.007], [7.269, 0.947, 11.076], [2.347, 5.528, 10.567], [8.426, 7.992, 5.684], [3.208, 2.428, 11.172], [5.885, 3.454, 12.453], [3.906, 7.888, 8.09], [3.41, 6.674, 10.904], [9.047, 0.356, 5.557], [1.273, 0.52, 8.567], [5.052, 3.951, 6.711], [8.095, 9.594, 6.058], [8.754, 8.41, 8.623], [5.799, 4.497, 11.167], [3.704, 8.241, 11.043], [3.04, 2.814, 9.627], [2.573, 0.771, 6.027], [4.541, 2.48, 7.162], [5.128, 10.182, 6.192], [2.538, 9.139, 11.703], [0.234, 2.204, 12.581], [8.913, 9.233, 11.718], [7.704, 8.374, 12.373], [6.802, 5.308, 10.145], [5.027, 8.384, 11.943], [2.881, 3.368, 12.466], [2.826, 4.415, 9.478], [2.208, 4.768, 11.97], [2.347, 10.496, 7.463], [6.279, 1.954, 11.89], [4.578, 6.407, 7.942], [9.04, 3.291, 10.09], [10.223, 2.97, 11.185], [6.606, 6.944, 10.436], [6.505, 10.02, 10.63], [7.896, 7.128, 8.109], [5.435, 1.147, 6.873], [3.135, 2.264, 6.366], [9.962, 4.317, 7.154], [8.567, 0.31, 11.862], [4.354, 2.448, 8.768], [2.32, 7.533, 7.852], [6.473, 6.124, 6.183], [8.878, 5.3, 6.43], [1.109, 0.936, 5.346], [4.038, 8.668, 9.504], [0.96, 6.769, 8.327], [9.624, 3.639, 8.6], [4.681, 8.892, 7.077], [5.628, 5.337, 7.334], [1.788, 1.966, 9.083], [3.78, 10.468, 5.267], [10.451, 8.882, 12.004], [1.622, 2.784, 13.293], [1.023, 10.026, 9.796], [5.772, 5.589, 22.722], [7.026, 2.087, 24.303], [6.236, 5.517, 20.622], [6.142, 2.014, 20.638], [8.495, 5.591, 22.909], [5.772, 2.088, 22.721], [5.734, 0.338, 24.678], [3.409, 7.29, 19.418], [5.733, 7.344, 24.678], [3.659, 3.625, 17.365], [0.014, 6.784, 18.653], [10.49, 4.409, 18.502], [0.48, 3.84, 24.67], [9.611, 7.34, 23.196], [2.185, 2.084, 18.985], [9.894, 0.377, 21.124], [9.939, 1.96, 19.12], [2.664, 1.782, 16.867], [8.696, 0.335, 19.349], [7.028, 9.086, 24.303], [9.83, 7.244, 21.046], [3.247, 2.09, 22.918], [5.775, 9.084, 22.72], [9.609, 3.839, 23.195], [0.48, 0.339, 24.671], [7.181, 7.359, 20.832], [8.496, 9.088, 22.91], [7.193, 3.738, 20.767], [4.64, 7.311, 21.079], [4.359, 7.342, 23.208], [9.69, 4.585, 15.085], [8.176, 7.338, 24.726], [2.921, 3.84, 24.73], [2.767, 9.233, 19.742], [5.733, 3.842, 24.678], [4.667, 3.97, 21.108], [8.174, 3.84, 24.722], [1.771, 9.088, 24.303], [1.23, 0.434, 16.452], [0.479, 7.339, 24.671], [10.446, 8.31, 16.333], [8.978, 0.193, 17.27], [0.707, 5.561, 20.394], [4.146, 1.33, 15.614], [0.708, 2.191, 20.598], [0.522, 5.584, 22.714], [4.974, 5.43, 18.995], [1.773, 5.587, 24.302], [7.028, 5.59, 24.303], [1.892, 3.856, 20.839], [4.598, 0.146, 20.97], [1.895, 0.537, 20.865], [9.61, 0.34, 23.197], [3.244, 9.092, 22.918], [2.92, 0.34, 24.733], [3.245, 5.591, 22.916], [0.519, 2.087, 22.716], [8.176, 0.338, 24.725], [4.36, 0.34, 23.209], [9.844, 3.884, 20.988], [8.629, 7.509, 19.312], [0.91, 9.127, 20.678], [6.063, 9.04, 20.595], [4.361, 3.842, 23.206], [10.069, 9.2, 19.221], [3.429, 3.846, 19.453], [1.844, 7.268, 20.803], [0.521, 9.085, 22.715], [8.492, 2.089, 22.909], [1.773, 2.089, 24.302], [2.919, 7.34, 24.731], [8.643, 3.608, 19.113], [2.411, 7.821, 17.583], [8.722, 3.506, 16.982], [3.537, 0.234, 18.005], [9.535, 2.245, 13.622], [1.061, 3.029, 16.33], [7.489, 7.361, 17.381], [1.037, 5.73, 16.41], [5.13, 8.39, 18.804], [10.481, 4.25, 16.641], [5.743, 0.108, 13.826], [3.308, 0.55, 19.631], [9.668, 10.317, 14.719], [4.999, 6.975, 16.554], [5.364, 4.793, 16.899], [6.035, 9.616, 16.337], [7.92, 5.552, 19.247], [5.727, 0.606, 15.32], [10.189, 10.139, 16.21], [2.38, 5.566, 19.107], [7.384, 1.959, 18.997], [8.286, 3.157, 14.856], [6.008, 8.131, 17.239], [4.552, 2.031, 19.465], [7.168, 0.29, 20.93], [6.955, 1.823, 15.523], [0.898, 7.226, 17.225], [7.481, 9.188, 19.103]]}, "structure_after_r2SCAN": {"cell_angstrom": [10.5, 10.5, 30.0], "elements": "O O Si O O O O O O O Si O O O Si Si O O Si Si O O Si Si O O Si O Si Si O Si Si Si Si Si O Si Si O Si O Si O O O O O Si O O O O O O Si O O O O O O O Si O O Si O O O O O O Hf Hf Hf O O O Hf O O O O O Hf O O O Hf Hf Hf O O O Hf O O O O O Hf O O O O O O O Hf O O O O Hf O Hf O O Hf Hf O O O Hf O O O O O Hf O Hf Hf Hf Hf O Hf O O O Hf O Hf O O O O O O O O V O V O O Sn O O V V O O Sn V O O O V O", "tags": "101000101101001011110110100000111000111111111010111100001000001000010111221122212111221111121222212112122121221211111212211122222221111211122221111111111111111111111111111", "positions_angstrom": [[8.58, 8.731, 10.162], [10.096, 2.97, 6.191], [1.167, 9.705, 11.307], [10.276, 7.886, 8.315], [8.275, 9.634, 7.671], [0.673, 5.413, 7.433], [8.234, 4.63, 10.538], [6.567, 9.819, 5.526], [1.074, 6.286, 9.888], [0.918, 0.618, 12.002], [7.968, 6.648, 6.54], [6.568, 3.891, 13.929], [10.433, 0.871, 7.736], [6.603, 4.826, 8.532], [6.539, 8.411, 11.191], [10.237, 1.318, 6.181], [4.239, 3.546, 13.198], [7.899, 2.006, 9.928], [7.257, 0.929, 11.021], [2.327, 5.519, 10.544], [8.426, 7.992, 5.684], [3.306, 2.484, 11.169], [5.759, 3.461, 12.48], [3.906, 7.888, 8.09], [3.454, 6.592, 10.898], [9.047, 0.356, 5.557], [1.273, 0.52, 8.567], [5.052, 3.951, 6.711], [8.095, 9.594, 6.058], [8.754, 8.41, 8.623], [5.798, 4.532, 11.257], [3.759, 8.161, 11.031], [3.044, 2.807, 9.612], [2.573, 0.771, 6.027], [4.541, 2.48, 7.162], [5.128, 10.182, 6.192], [2.578, 9.036, 11.687], [0.211, 1.997, 12.451], [8.952, 9.18, 11.789], [7.69, 8.324, 12.352], [6.796, 5.304, 10.139], [5.085, 8.307, 11.908], [2.784, 3.371, 12.421], [2.788, 4.396, 9.464], [2.105, 4.76, 11.95], [2.347, 10.496, 7.463], [6.425, 2.052, 12.0], [4.578, 6.407, 7.942], [8.98, 3.252, 10.044], [10.127, 2.844, 11.163], [6.598, 6.912, 10.396], [6.436, 10.054, 10.59], [7.896, 7.128, 8.109], [5.435, 1.147, 6.873], [3.135, 2.264, 6.366], [9.962, 4.317, 7.154], [8.611, 0.284, 11.666], [4.354, 2.448, 8.768], [2.32, 7.533, 7.852], [6.473, 6.124, 6.183], [8.878, 5.3, 6.43], [1.109, 0.936, 5.346], [4.066, 8.631, 9.512], [0.96, 6.769, 8.327], [9.624, 3.639, 8.6], [4.681, 8.892, 7.077], [5.628, 5.337, 7.334], [1.777, 1.935, 9.165], [3.78, 10.468, 5.267], [10.501, 8.696, 11.767], [1.557, 2.668, 13.174], [1.079, 9.929, 9.706], [6.014, 4.959, 21.825], [7.268, 1.457, 23.407], [6.453, 4.917, 19.699], [6.324, 1.379, 19.743], [8.737, 4.961, 22.012], [6.014, 1.457, 21.824], [5.976, -0.292, 23.781], [3.595, 6.744, 18.526], [5.975, 6.714, 23.781], [3.809, 2.996, 16.236], [0.322, 6.292, 17.705], [10.682, 3.942, 17.773], [0.722, 3.209, 23.773], [9.853, 6.709, 22.3], [2.375, 1.511, 18.001], [10.176, -0.246, 20.227], [10.153, 1.379, 18.263], [2.618, 1.105, 15.882], [8.93, -0.267, 18.513], [7.271, 8.456, 23.407], [10.088, 6.608, 20.135], [3.489, 1.46, 22.021], [6.017, 8.454, 21.823], [9.851, 3.209, 22.299], [0.722, -0.292, 23.774], [7.421, 6.752, 19.996], [8.738, 8.458, 22.013], [7.396, 3.127, 19.978], [4.886, 6.624, 20.102], [4.601, 6.712, 22.311], [9.638, 4.244, 14.552], [8.418, 6.707, 23.83], [3.163, 3.209, 23.833], [2.985, 8.653, 18.83], [5.975, 3.211, 23.782], [4.886, 3.348, 20.134], [8.416, 3.209, 23.825], [2.013, 8.458, 23.406], [1.193, -0.123, 15.162], [0.721, 6.709, 23.774], [10.669, 7.771, 15.401], [9.154, -0.435, 16.388], [1.0, 4.958, 19.543], [4.121, 0.681, 14.649], [0.943, 1.6, 19.722], [0.764, 4.953, 21.817], [5.36, 4.524, 17.822], [2.015, 4.957, 23.405], [7.27, 4.959, 23.406], [2.16, 3.238, 19.915], [4.844, -0.467, 19.991], [2.188, -0.018, 19.932], [9.852, -0.29, 22.301], [3.486, 8.462, 22.021], [3.162, -0.29, 23.836], [3.487, 4.961, 22.019], [0.761, 1.457, 21.819], [8.418, -0.292, 23.828], [4.602, -0.29, 22.312], [10.107, 3.267, 20.158], [8.888, 6.898, 18.486], [1.145, 8.561, 19.797], [6.325, 8.42, 19.721], [4.603, 3.212, 22.31], [10.326, 8.617, 18.335], [3.667, 3.196, 18.495], [2.082, 6.687, 19.919], [0.763, 8.454, 21.819], [8.734, 1.458, 22.012], [2.015, 1.459, 23.405], [3.161, 6.709, 23.834], [8.84, 3.031, 18.432], [2.704, 7.246, 16.629], [8.826, 3.04, 16.433], [3.556, -0.382, 17.004], [9.565, 1.759, 13.552], [1.081, 2.49, 15.626], [7.712, 6.863, 16.413], [1.329, 5.136, 15.555], [5.417, 7.633, 17.819], [10.646, 3.807, 15.937], [6.233, -0.153, 13.226], [3.518, -0.033, 18.658], [9.3, 9.458, 13.768], [5.239, 6.123, 15.417], [5.233, 4.209, 15.795], [6.075, 8.968, 15.522], [8.132, 4.993, 18.41], [5.794, 0.13, 14.729], [10.161, 9.506, 15.16], [2.706, 4.97, 18.21], [7.613, 1.35, 18.199], [8.223, 2.738, 14.561], [6.18, 7.418, 16.239], [4.772, 1.375, 18.448], [7.403, -0.328, 20.082], [6.825, 1.456, 15.239], [1.172, 6.69, 16.279], [7.75, 8.559, 18.266]]}, "run_times": ["melt and quench of 2 cells with the learned potential PET-MAD, 64 runs (171 atoms): 2,137 to 6,844 s each on 4 vCPUs (AMD EPYC, Intel Xeon).", "r²SCAN relaxation, 128 runs (171 atoms): 112 to 1,856 s each on 16 vCPUs (AMD EPYC, Intel Xeon).", "HSE06 single point, 4 runs (171 atoms): 634 to 1,281 s each on 16 vCPUs (AMD EPYC, Intel Xeon)."]}